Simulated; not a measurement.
{"formula": "Ag6Au2Ga", "space_group": "C2/m", "property": "orbital make-up of the electronic states", "method": {"name": "r²SCAN, with Löwdin's projections of the states", "program": "our DFT code", "known_error": "In our tests on 61 crystals, our DFT code and VASP agreed within 0.05 eV on a centre and 1 point on a share nine times in ten, but another choice of orbitals often changes a share by 10 to 60% of itself, and typically moves a centre by 0.1 eV, or by 0.3 for an early metal's d and 0.7 for a metal's p."}, "notes": ["Our DFT code projects the states on free atoms' orbitals, made orthogonal by Löwdin's method, and our own script averages over energy, so counts and shares are approximate.", "A shell's centre is the mean energy of the middle 80% of its filled states, over all its element's atoms, and its marks are the means around their 10% and 90% points. Its count includes its share of the bonds, so a formally empty shell has one too.", "Energies are from the Fermi level, and states are counted down to −12 eV, or −17 for Ga 4s and Ga 4p. A shell may have gaps between its marks, so its centre is a mean and needn't be a level. Weight in a distant band can pull a mark far out, and the centre too.", "Densities of states are of both spins, and are converged to about 5%, except beside narrow peaks and in dips. Those at the Fermi level are averaged over about 0.1 eV, so beside a steep edge they take in its tail.", "These states are calculated without spin–orbit coupling, which would split Au 5d."], "caution": "Some of these results are doubtful; see the notes after them.", "structure": {"cell": {"a": 7.403, "b": 14.309, "c": 2.991, "beta": 99.93}, "sites": [["Ag", "4i", 0.3317, 0, 0.1761], ["Ag", "8j", 0.1615, 0.3303, 0.3175], ["Au", "4g", 0, 0.1528, 0], ["Ga", "2c", 0, 0, 0.5]], "relaxed_in": "r²SCAN", "starting_structure": "a calculated one from the Alexandria database"}, "values": {"filled_shells": {"Ag 4d": {"electrons_per_atom": 9.9, "centre_eV": -4.75, "lower_mark_eV": -6.2, "upper_mark_eV": -3.4}, "Au 5d": {"electrons_per_atom": 9.7, "centre_eV": -4.69, "lower_mark_eV": -6.3, "upper_mark_eV": -3.0}, "Ga 4s": {"electrons_per_atom": 1.4, "centre_eV": -6.75, "lower_mark_eV": -9.7, "upper_mark_eV": -1.1}, "Ga 4p": {"electrons_per_atom": 2.5, "centre_eV": -4.03, "lower_mark_eV": -7.6, "upper_mark_eV": -0.6}}, "states_at_the_fermi_level_per_eV_per_atom": 0.27, "mean_states_per_eV_per_atom_in_ranges_from_the_fermi_level": {"−1.5 to 0 eV": 0.28, "−0.3 to 0 eV": 0.27, "0 to 0.3 eV": 0.26, "0 to 1.5 eV": 0.24}, "shares_at_the_fermi_level_percent": {"Ga 4p": 17, "Ag 4d": 10, "Au 5d": 7, "Ga 4s": 6, "the rest": 60}, "states_at_the_fermi_level_per_eV_per_atom_of_its_element": {"Ag 4d": 0.04, "Au 5d": 0.09, "Ga 4s": 0.14, "Ga 4p": 0.42}}, "ground_state": {"method": "r²SCAN", "program": "our DFT code", "energy_above_hull_meV_per_atom": 61, "magnetic_order": "none"}, "notes_on_the_results": {"notes": ["Within 1.5 eV of the Fermi level the density of states, per eV and atom and averaged over about 0.1 eV, is highest (0.30) at −0.75 eV. Within 1.5 eV of the Fermi level it is lowest (0.21) at the upper end of that range.", "The rest of the states lies in shells that aren't named, such as most elements' outer s, or in no orbital, as between the atoms. At the Fermi level it is so large that the named shells are a poor description. Most metals' empty p shells aren't projected on, so their neighbours' counts and shares take in part of that weight."]}, "run_times": {"this_property": ["Our DFT code, r²SCAN single point with density of states (9 atoms, 432 k-points, 2,200-point k-mesh for the density of states): 37 s on 16 vCPUs (AMD EPYC)."]}}